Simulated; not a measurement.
{"formula": "WPt6Ag", "space_group": "P4/mmm", "property": "Bader charges", "method": {"name": "r²SCAN, with Bader's analysis of the density", "program": "our DFT code", "known_error": "In our tests on over 100 crystals, our DFT code's and VASP's mean charges of an element differed by 0.01 e in the median, and by about 0.3 e at most, in perchlorates, where our DFT code's match a calculation with all the electrons."}, "notes": ["Sites are numbered by element in the order of the structure's list, and are given only where an element's atoms differ by 0.05 e or more.", "A Bader charge is not an oxidation state: in a salt it's usually smaller, and in an alloy it also counts how the atoms share the space.", "Our own script averages the atoms' charges, and gives any maximum of the density on a bond between two like atoms of a non-metal or metalloid to those atoms.", "Electrons between the atoms, as in an electride, count as an atom's unless the density has a maximum there.", "The values leave out spin–orbit coupling."], "structure": {"cell": {"a": 3.98, "c": 7.797}, "sites": [["W", "1a", 0, 0, 0], ["Pt", "1c", 0.5, 0.5, 0], ["Pt", "1d", 0.5, 0.5, 0.5], ["Pt", "4i", 0, 0.5, 0.2388], ["Ag", "1b", 0, 0, 0.5]], "relaxed_in": "r²SCAN", "starting_structure": "a calculated one from the Alexandria database"}, "values": {"mean_charges_e": {"W": 1.49, "Pt": -0.29, "Ag": 0.27}, "charges_of_unlike_sites_e": {"Pt1": -0.36, "Pt2": -0.19, "Pt3": -0.3}, "mean_basin_volumes_Å3": {"W": 12.3, "Pt": 16.2, "Ag": 13.9}}, "ground_state": {"method": "r²SCAN", "program": "our DFT code", "energy_above_hull_meV_per_atom": 13, "magnetic_order": "none"}, "run_times": {"this_property": ["Our DFT code, r²SCAN single point with Bader charges (8 atoms, 810 k-points): 24 s on 4 vCPUs (AMD EPYC)."]}}